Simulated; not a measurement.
{"formula": "La2YPd4Sn3", "space_group": "P-4m2", "property": "plasma frequency and Fermi velocity", "method": {"name": "r²SCAN", "program": "The DFT code and BoltzTraP2 26.3.1", "known_error": "In our tests on 28 metals, its plasma frequencies missed the measured ones by 13% in the median and were mostly too high, most of all in the magnets Fe and FeSn, at 1.7 and 2.6 times the measured."}, "notes": ["BoltzTraP2 interpolated the bands from 228 irreducible k-points. The sums over the Fermi surface are at 300 K, without spin–orbit coupling. The plasma frequency is Drude's, unscreened. All electrons are taken to have one mean free path λ, which isn't calculated. Correlations that make electrons heavier are left out."], "structure": {"cell": {"a": 4.617, "c": 11.074}, "sites": [["La", "2g", 0, 0.5, 0.277], ["Y", "1a", 0, 0, 0], ["Pd", "1c", 0.5, 0.5, 0.5], ["Pd", "1d", 0, 0, 0.5], ["Pd", "2g", 0, 0.5, 0.8576], ["Sn", "1b", 0.5, 0.5, 0], ["Sn", "2g", 0, 0.5, 0.6228]], "relaxed_in": "r²SCAN", "starting_structure": "a calculated one from the Alexandria database"}, "values": {"plasma_frequency_eV": 3.07, "rms_fermi_velocity_1e5_m_per_s": 3.19, "resistivity_times_mean_free_path_1e-16_ohm_m2": 20.3, "lowest_plasma_frequency_eV": 1.96, "highest_plasma_frequency_eV": 3.5, "resistivity_times_mean_free_path_along_best_axis_1e-16_ohm_m2": 15.8, "resistivity_times_mean_free_path_along_worst_axis_1e-16_ohm_m2": 46.3}, "ground_state": {"method": "r²SCAN", "program": "dft", "energy_above_hull_meV_per_atom": 65, "magnetic_order": "none"}, "notes_on_the_results": {"notes": ["The plasma frequency is 3.50 eV in the ab plane and 1.96 along c, with a root mean square of 3.07. On their own k-mesh, these sums have 0.84 states per eV and atom at the Fermi level.", "The resistivity times λ is 15.8 × 10⁻¹⁶ Ω m² in the ab plane and 46.3 along c, with a harmonic mean of 20.3."]}, "run_times": {"this_property": ["r²SCAN single point with band energies (10 atoms, 196 k-points, bands at 40 k-points): 24 s on 4 vCPUs (AMD EPYC).", "r²SCAN single point with band energies, 4 runs (10 atoms, 196 k-points): from 18 s (bands at 98 k-points) to 39 s (bands at 320 k-points) on 16 vCPUs (AMD EPYC), summing to 1.9 min.", "BoltzTraP2, band interpolation and Boltzmann transport, 3 runs (10 atoms): from 3 s (6 bands, 40 irreducible k-points) to 4 s (7 bands, 228 irreducible k-points) on 4 vCPUs (AMD EPYC), summing to 10 s.", "Together these used 32 vCPU-minutes."]}}